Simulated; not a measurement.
{"formula": "C8H9BrN2O", "space_group": "P2_1", "property": "electric field gradients and quadrupole couplings", "method": {"name": "r²SCAN+rVV10", "program": "dft", "known_error": "In our tests on 74 crystals, 83 quadrupole couplings of various elements lay typically 10% from the measured ones, and within 25% four times in five, though small ones can be far off."}, "notes": ["The gradients are for atoms at rest. Vzz is the tensor's principal value of largest size. A coupling is the size of eQVzz/h, for the isotope's tabulated quadrupole moment Q (Stone, IAEA, INDC(NDS)-0833, 2021). A site's number counts its element's sites in the structure's order.", "Our tests had no ²H, and no ¹⁴N in a molecule. Where water or a CH₃, NH₃ or NH₄ group turns, a measured coupling is an average, and can be far smaller.", "The remaining notes are on the crystal's structure and ground state.", "In a crystal of molecules, the gap in r²SCAN+rVV10 was typically 35 to 45% narrower than by G₀W₀ in our tests."], "caution": "Some of these results are doubtful; see the notes after them.", "structure": {"cell": {"a": 5.91, "b": 4.808, "c": 14.716, "beta": 99}, "sites": [["C", "2a", 0.0544, 0, 0.3416], ["C", "2a", 0.0543, 0.6219, 0.7395], ["C", "2a", 0.0575, 0.3066, 0.6111], ["C", "2a", 0.0697, 0.3289, 0.2102], ["C", "2a", 0.1513, 0.2067, 0.1254], ["C", "2a", 0.279, 0.5443, 0.7734], ["C", "2a", 0.281, 0.2354, 0.6464], ["C", "2a", 0.3941, 0.3501, 0.7275], ["H", "2a", 0.0287, 0.7143, 0.4521], ["H", "2a", 0.0359, 1.0125, 0.8099], ["H", "2a", 0.2294, 0.0566, 0.3689], ["H", "2a", 0.2211, 0.4046, 0.2559], ["H", "2a", 0.201, 0.2937, 0.9419], ["H", "2a", 0.2322, 0.6001, 0.086], ["H", "2a", 0.3664, 0.6367, 0.8365], ["H", "2a", 0.4178, 0.1322, 0.0066], ["H", "2a", 0.4305, 0.7948, 0.2457], ["O", "2a", 0.1437, 0.9547, 0.1082], ["N", "2a", 0.2414, 0.3925, 0.0736], ["N", "2a", 0.3341, 0.3187, -0.0055], ["Br", "2a", 0.4338, 0.9759, 0.5795]], "relaxed_in": "r²SCAN+rVV10", "starting_structure": "a measured one from the Crystallography Open Database"}, "values": {"sites": {"C1": {"Vzz_1e21_V_per_m2": 2.93, "asymmetry": 0.07}, "C2": {"Vzz_1e21_V_per_m2": 2.6, "asymmetry": 0.45}, "C3": {"Vzz_1e21_V_per_m2": 2.68, "asymmetry": 0.21}, "C4": {"Vzz_1e21_V_per_m2": 0.9, "asymmetry": 0.64}, "C5": {"Vzz_1e21_V_per_m2": 3.55, "asymmetry": 0.38}, "C6": {"Vzz_1e21_V_per_m2": 2.77, "asymmetry": 0.13}, "C7": {"Vzz_1e21_V_per_m2": -3.48, "asymmetry": 0.69}, "C8": {"Vzz_1e21_V_per_m2": 2.57, "asymmetry": 0.21}, "H1": {"Vzz_1e21_V_per_m2": 2.85, "asymmetry": 0.06, "isotope": "2H", "quadrupole_coupling_size_MHz": 0.197, "highest_NQR_line_MHz": 0.151}, "H2": {"Vzz_1e21_V_per_m2": 2.7, "asymmetry": 0.04, "isotope": "2H", "quadrupole_coupling_size_MHz": 0.187, "highest_NQR_line_MHz": 0.142}, "H3": {"Vzz_1e21_V_per_m2": 2.85, "asymmetry": 0.06, "isotope": "2H", "quadrupole_coupling_size_MHz": 0.197, "highest_NQR_line_MHz": 0.151}, "H4": {"Vzz_1e21_V_per_m2": 2.7, "asymmetry": 0.05, "isotope": "2H", "quadrupole_coupling_size_MHz": 0.187, "highest_NQR_line_MHz": 0.142}, "H5": {"Vzz_1e21_V_per_m2": 3.39, "asymmetry": 0.16, "isotope": "2H", "quadrupole_coupling_size_MHz": 0.235, "highest_NQR_line_MHz": 0.186}, "H6": {"Vzz_1e21_V_per_m2": 3.11, "asymmetry": 0.22, "isotope": "2H", "quadrupole_coupling_size_MHz": 0.215, "highest_NQR_line_MHz": 0.173}, "H7": {"Vzz_1e21_V_per_m2": 2.86, "asymmetry": 0.07, "isotope": "2H", "quadrupole_coupling_size_MHz": 0.198, "highest_NQR_line_MHz": 0.152}, "H8": {"Vzz_1e21_V_per_m2": 3.0, "asymmetry": 0.22, "isotope": "2H", "quadrupole_coupling_size_MHz": 0.207, "highest_NQR_line_MHz": 0.167}, "H9": {"Vzz_1e21_V_per_m2": 2.86, "asymmetry": 0.06, "isotope": "2H", "quadrupole_coupling_size_MHz": 0.198, "highest_NQR_line_MHz": 0.151}, "O": {"Vzz_1e21_V_per_m2": -14.6, "asymmetry": 0.4, "isotope": "17O", "quadrupole_coupling_size_MHz": 9.03, "highest_NQR_line_MHz": 2.63}, "N1": {"Vzz_1e21_V_per_m2": -9.3, "asymmetry": 0.72, "isotope": "14N", "quadrupole_coupling_size_MHz": 4.6, "highest_NQR_line_MHz": 4.28}, "N2": {"Vzz_1e21_V_per_m2": -11.3, "asymmetry": 0.86, "isotope": "14N", "quadrupole_coupling_size_MHz": 5.6, "highest_NQR_line_MHz": 5.4}, "Br": {"Vzz_1e21_V_per_m2": 72.4, "asymmetry": 0.08, "Vzz_axis": "towards a neighbouring C", "isotope": "79Br", "quadrupole_coupling_size_MHz": 541, "highest_NQR_line_MHz": 271}}}, "ground_state": {"method": "r²SCAN+rVV10", "program": "dft", "energy_above_hull_meV_per_atom": 267, "magnetic_order": "none"}, "notes_on_the_results": {"notes": ["Among the atoms of Br, Vzz lies along 2 different directions.", "By Löwdin's projections, Br's p orbital along the axis of Vzz holds 1.21 electrons, and the two across it 1.94 each on average. These counts move charge from anions to cations, so they compare only between sites with like neighbours, and to about 0.03 electron. In our tests such counts followed large changes of a gradient, but not always those of about 10%.", "Where the asymmetry is near 1, Vzz's sign and axis say little.", "The remaining notes are on the crystal's structure and ground state.", "Its volume ends 7% smaller than in the measured structure from which it began. The calculation leaves out thermal and zero-point expansion."]}, "run_times": {"this_property": ["r²SCAN+rVV10 single point with electric field gradients (42 atoms, 100 k-points): 19 s on 16 vCPUs (AMD EPYC).", "r²SCAN+rVV10 single point (42 atoms, 100 k-points): 24 s on 16 vCPUs (AMD EPYC).", "Together these used 11 vCPU-minutes."]}}